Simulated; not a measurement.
{"formula": "Cs3Rb2TlBr6", "space_group": "C2/m", "property": "Bader charges", "method": {"name": "r²SCAN+rVV10, with Bader's analysis of the density", "program": "our DFT code", "known_error": "In our tests on over 100 crystals, our DFT code's and VASP's mean charges of an element differed by 0.01 e in the median, and by about 0.3 e at most, in perchlorates, where our DFT code's match a calculation with all the electrons."}, "notes": ["Sites are numbered by element in the order of the structure's list, and are given only where an element's atoms differ by 0.05 e or more.", "A Bader charge is not an oxidation state: in a salt it's usually smaller, and in an alloy it also counts how the atoms share the space.", "Our own script averages the atoms' charges, and gives any maximum of the density on a bond between two like atoms of a non-metal or metalloid to those atoms.", "The values leave out spin–orbit coupling.", "The remaining notes are on the crystal's structure and ground state.", "Without spin–orbit coupling, the gap in r²SCAN+rVV10 of a halide of Tl or Pb is typically about 10% too narrow.", "With spin–orbit coupling a gap in r²SCAN+rVV10 is usually too narrow, so it needn't be nearer the real one than the gap without."], "values": {"mean_charges_e": {"Cs": 0.83, "Rb": 0.84, "Tl": 0.68, "Br": -0.81}, "charges_of_unlike_sites_e": {"Br1": -0.81, "Br2": -0.83, "Br3": -0.78}, "mean_basin_volumes_Å3": {"Cs": 40.4, "Rb": 29.7, "Tl": 35.1, "Br": 47.0}}, "structure": {"cell": {"a": 21.561, "b": 4.93, "c": 9.902, "beta": 103.66}, "sites": [["Cs", "2a", 0, 0, 0], ["Cs", "4i", 0.3333, 0, 0.6643], ["Rb", "4i", 0.3343, 0, 0.1673], ["Tl", "2c", 0, 0, 0.5], ["Br", "4i", 0.1606, 0, 0.5919], ["Br", "4i", 0.1704, 0, 0.0757], ["Br", "4i", 0.497, 0, 0.2648]], "relaxed_in": "r²SCAN+rVV10", "starting_structure": "a calculated one from the Alexandria database"}, "ground_state": {"method": "r²SCAN+rVV10", "program": "our DFT code", "energy_above_hull_meV_per_atom": 33, "magnetic_order": "none"}, "notes_on_the_results": {"notes": ["The basins leave out 3% of the cell, where the density is under 0.001 electrons per bohr³."]}, "run_times": {"this_property": ["Our DFT code, r²SCAN+rVV10 single point with Bader charges (12 atoms, 96 k-points): 19 s on 16 vCPUs (Intel Xeon)."]}}